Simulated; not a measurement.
{"material": "amorphous Ge₃₆Si₁₇Sb₁₆Te₃₁", "nominal_atomic_percent": {"Ge": 36.0, "Sb": 16.0, "Si": 17.0, "Te": 31.0}, "how_its_cells_were_made": "A learned potential (a NEP) cooled 6 melts of about 100 atoms (starting temperature 1200 K) at 0.7 K/ps, under 0.3 GPa, and another, PET-MAD, annealed them. VASP, in r²SCAN+rVV10 without spin, then relaxed each glass's atoms and volume at 0 K. The melts were cooled under a load, which was chosen to bring six trial glasses near their measured densities. So fast a quench leaves more disorder than a real glass has, and the composition may really crystallise or unmix.", "cell": "Number 5 of 6. One cell's values scatter about the glass's.", "atoms_in_the_cell": {"Ge": 36, "Sb": 16, "Si": 17, "Te": 31}, "structure": {"method": "A learned potential's quench, last relaxed in r²SCAN+rVV10 by our DFT code.", "cubic_cell_side_angstrom": 14.334, "positions_angstrom": {"Ge": [[7.31, 2.56, 9.37], [12.06, 8.47, 9.44], [5.27, 8.64, 14.16], [9.0, 13.41, 9.53], [1.49, 8.05, 12.28], [0.77, 9.32, 6.82], [11.16, 4.83, 7.83], [13.62, 1.49, 0.96], [3.58, 13.04, 3.18], [6.41, 4.3, 3.49], [5.42, 8.72, 11.7], [9.09, 3.65, 10.81], [13.89, 7.43, 10.8], [10.93, 12.2, 10.55], [8.26, 9.07, 9.81], [2.91, 10.24, 6.04], [8.18, 12.6, 7.29], [7.51, 3.18, 6.98], [1.5, 9.11, 0.21], [11.61, 10.82, 8.62], [11.88, 12.85, 3.24], [10.66, 10.62, 12.45], [13.28, 4.21, 13.17], [7.42, 9.38, 0.83], [12.47, 11.31, 14.02], [3.59, 10.43, 0.22], [1.46, 4.06, 13.5], [6.63, 10.74, 2.89], [3.36, 1.98, 8.54], [2.52, 4.6, 6.99], [10.5, 8.19, 5.96], [13.74, 9.89, 1.33], [3.24, 12.48, 13.11], [4.92, 4.51, 1.41], [11.37, 4.49, 10.28], [12.14, 6.15, 12.01]], "Sb": [[0.29, 10.44, 9.2], [9.25, 10.06, 7.49], [3.93, 8.78, 4.05], [5.06, 10.33, 7.63], [6.83, 10.94, 11.14], [5.58, 0.56, 3.41], [6.51, 7.0, 9.89], [6.55, 9.3, 5.25], [5.65, 12.83, 6.45], [8.41, 11.31, 13.56], [10.28, 8.2, 11.46], [7.31, 6.85, 3.49], [3.12, 5.88, 12.41], [8.57, 5.56, 7.54], [13.08, 13.77, 10.95], [7.25, 0.43, 11.02]], "Si": [[9.24, 6.35, 5.16], [9.49, 14.31, 6.17], [11.64, 13.78, 5.51], [4.07, 6.59, 0.41], [13.52, 10.55, 5.48], [11.17, 3.29, 5.9], [14.02, 13.59, 8.44], [12.75, 1.53, 5.54], [5.29, 1.07, 0.83], [3.07, 1.39, 0.36], [9.07, 2.19, 5.48], [12.72, 12.22, 6.96], [4.26, 10.85, 2.49], [11.81, 9.34, 4.39], [5.59, 3.9, 5.74], [0.03, 7.01, 6.98], [12.04, 7.06, 7.46]], "Te": [[0.94, 5.95, 9.11], [10.52, 0.95, 8.39], [11.83, 3.45, 0.83], [2.39, 3.47, 1.71], [11.69, 13.74, 0.73], [2.27, 1.77, 12.36], [8.41, 2.59, 3.02], [4.72, 6.15, 6.4], [3.57, 2.38, 5.7], [8.92, 7.27, 1.22], [6.34, 3.09, 14.07], [2.0, 12.73, 8.99], [7.91, 5.74, 12.0], [12.91, 7.82, 2.7], [4.98, 3.72, 9.77], [7.78, 13.14, 3.06], [10.29, 10.78, 2.99], [5.76, 13.29, 13.98], [3.06, 9.49, 10.73], [11.2, 5.1, 4.1], [2.37, 12.83, 5.55], [0.64, 5.32, 5.22], [1.94, 13.59, 1.08], [0.13, 11.63, 12.43], [0.01, 11.66, 3.28], [13.24, 2.77, 10.94], [5.11, 14.24, 8.79], [14.32, 1.38, 3.58], [9.38, 1.68, 12.52], [1.98, 7.06, 1.79], [0.08, 1.6, 7.45]]}}, "density": {"method": "The volume that VASP's r²SCAN+rVV10 gave after the learned potential's quench.", "known_error": "It was about 4% under the measured density in 32 chalcogenide glasses and films.", "g_per_cm3": 5.07}, "thermal_conductivity": {"method": "Calculated by the harmonic theory of Allen and Feldman, in r²SCAN+rVV10 without spin, by our plane-wave PAW DFT code. That relaxed the cell's atoms again at its volume, to 0.003 eV/Å, and found its force constants by perturbation theory, at 300 eV and Γ. They were interpolated to 4×4×4 wavevectors. The long-ranged forces of the Born charges are left out in this cell, where the filled and empty levels at that k-point, which may be a defect's, lie within 0.5 eV, and the levels there are smeared by 0.05 eV. A mode's diffusivity sums its couplings to the others by the heat flux, and we gave that sum's delta function a Gaussian's standard deviation of 0.43 meV, which is four spacings of the lower half of the modes. The modes have Bose–Einstein statistics, and the structure is frozen at every temperature. Anharmonicity, the long free paths of sound waves, any electrons' heat and a film's interfaces are left out.", "known_error": "It usually reads low, and it failed its check on changes. For about 35 chalcogenide glasses and films at room temperature, it gave a median of about 0.75 of the measured value, and 0.6 to 1.15 for eight in ten. Most bulk selenides read about 0.7, as did Ge₂Sb₂Te₅, the best-measured film, while one laboratory's films and two Te-rich glasses mostly read high. It followed the changes among bulk Ge–Ga–Se glasses, but among like tellurides it did worse than assuming none. Other temperatures are unchecked, and many such glasses soften or crystallise below 600 K.", "at_300_k_w_per_m_k": 0.157, "along_x_y_and_z_at_300_k_w_per_m_k": [0.162, 0.168, 0.142], "by_temperature_w_per_m_k": {"100 K": 0.142, "150 K": 0.151, "200 K": 0.155, "250 K": 0.156, "300 K": 0.157, "400 K": 0.158, "500 K": 0.159, "600 K": 0.159}}, "run_times": ["r²SCAN+rVV10 relaxation, perturbation theory and Allen–Feldman sums in our DFT code (100 atoms): 778 s on 16 vCPUs (AMD EPYC)."]}